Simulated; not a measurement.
{"formula": "Sr2NiAgP2", "space_group": "P-6m2", "property": "electric field gradients and quadrupole couplings", "method": {"name": "r²SCAN", "program": "dft", "known_error": "In our tests on 74 crystals, 83 quadrupole couplings of various elements lay typically 10% from the measured ones, and within 25% four times in five, though small ones can be far off."}, "caution": "Some of these results are doubtful; see the notes after them.", "values": {"sites": null}, "structure": {"cell": {"a": 4.15, "c": 8.74}, "sites": [["Sr", "2g", 0, 0, 0.2373], ["Ni", "1c", "1/3", "2/3", 0], ["Ag", "1f", "2/3", "1/3", 0.5], ["P", "1d", "1/3", "2/3", 0.5], ["P", "1e", "2/3", "1/3", 0]], "relaxed_in": "r²SCAN", "starting_structure": "a calculated one from the Open Quantum Materials Database"}, "ground_state": {"method": "r²SCAN", "program": "dft", "energy_above_hull_meV_per_atom": 96, "magnetic_order": "none"}, "notes_on_the_results": {"notes": ["The gradients are for atoms at rest. Vzz is the tensor's principal value of largest size, in 10²¹ V/m², and η its asymmetry. C_Q is the size of eQVzz/h, for ⁶¹Ni, which has spin 3/2 and Q = +162 mb (Stone, IAEA, INDC(NDS)-0833, 2021). A site's number counts its element's sites in the structure's order. None is given as a value, since a gradient at Ni didn't settle.", "The gradient at Ni didn't settle, since its Vzz of about −0.24 changes by 0.14 on a coarser mesh of k-points.", "Vzz at other sites: Sr −2.56, Ag +23.2, P1 −3.06, P2 −3.09.", "At another element's site that isn't called unsure, a coarser mesh of k-points may change the gradient by up to a quarter, or by 0.04 × 10²¹ V/m² where it is small."]}, "run_times": {"this_property": ["r²SCAN single point with electric field gradients (6 atoms, 4,000 k-points): 19 s on 16 vCPUs (AMD EPYC).", "r²SCAN single point with electric field gradients (6 atoms, 1,800 k-points): 23 s on 4 vCPUs (AMD EPYC).", "Together these used 6.6 vCPU-minutes."]}}